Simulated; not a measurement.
{"formula": "Ba2CaF8", "space_group": "Cm", "property": "lattice thermal conductivity", "of": {"temperature_K": 300}, "method": {"name": "the phonons' Boltzmann equation with three-phonon, four-phonon and isotope scattering but none by spins, and wave-like tunnelling between branches, on forces from r²SCAN", "program": "The DFT code, phono3py 4.13 and FourPhonon 1.3, with our own scripts for the force constants", "known_error": "In our tests near 300 K, some in PBEsol, crystals that were too anharmonic for this method or had imaginary modes came out at 0.3 to 4 times the measured value."}, "notes": ["The crystal is taken as perfectly ordered, and any mixing of its elements on one kind of site, as in a solid solution, would usually lower the conductivity, and greatly if their masses differ widely.", "The forces are those of the ferromagnetic state that was calculated, at 0 K. Heat that the spins carry is left out, and so is their scattering of phonons. That scattering would lower the lattice's part, above all where the spins are disordered. In our test at 300 K, MnF₂, MnO and MnTe, and NiO and Fe₂O₃ with a U, came out at 0.7 to 1.4 times their measured conductivities, but Cr₂O₃ at 3.4 times.", "An element's sites are numbered in the order in which the structure lists them.", "Wavevectors q are in the reciprocal axes of the conventional cell. After ≡ comes the shortest equivalent one.", "The remaining notes are on the crystal's structure and ground state.", "Where the moments lie on non-metals, the gap in r²SCAN can be far narrower than a hybrid functional's.", "r²SCAN can choose the wrong magnetic order, or give one to a crystal that really has none."], "caution": "Some of these results are doubtful; see the notes after them.", "structure": {"cell": {"a": 6.975, "b": 13.117, "c": 4.32, "beta": 121.5}, "sites": [["Ba", "4b", 0, 0.1659, 0], ["Ca", "2a", 0.449, 0, 0.8717], ["F", "2a", 0.2687, 0, 0.2197], ["F", "2a", 0.7816, 0, 0.9112], ["F", "4b", 0.012, 0.3215, 0.4846], ["F", "4b", 0.1953, 0.3589, 0.2685], ["F", "4b", 0.2399, 0.1449, 0.7045]], "relaxed_in": "r²SCAN", "starting_structure": "a calculated one from the Alexandria database"}, "values": {"conductivity_W_per_m_K": null}, "ground_state": {"method": "r²SCAN", "program": "dft", "energy_above_hull_meV_per_atom": 51, "magnetic_order": "ferromagnetic", "kind_of_order_is_decided_in_this_method": false}, "notes_on_the_results": {"notes": ["Those differ slightly, which adds to the error of any difference between the runs, and can by itself fail a check.", "The conductivity isn't settled, since in displacements as large as thermal motion's at 300 K the cubic forces are 43.6% of the harmonic ones, and we trust force constants of the lattice at rest only up to 30%. Its phonons' widths are on average 7.9% of their frequencies. The fitted force constants give no imaginary phonon.", "The solution itself came to 1.03 W/(m K), as a mean over directions. That and the figures below may be far off, and count as no values. In our tests, crystals that were too anharmonic mostly came out at 0.4 to 0.9 times their measured conductivities, but CuI at 4 times. The force constants were fitted to the forces in 134 randomly displaced supercells, with Born charges found by perturbation theory with PBEsol, on the crystal as relaxed in that.", "By direction, the solution came to 1.15 W/(m K) along a, 0.99 along b and 1.08 along c, and its principal values are 0.90, 0.99 and 1.19. The lowest lies 20° from the normal to a and b.", "The heat capacity is 2.48 MJ/(m³ K). In displacements as large as classical thermal motion's, the cubic forces are 44% of the harmonic ones. The strongest bonds set that figure, which says little of a loosely held atom. Over all the modes, most of which carry little heat, the phonons' widths are on average 7.9% of their frequencies. Four-phonon collisions make 14% of the scattering of those that carry the heat.", "Half of the heat is carried by phonons below 44 cm⁻¹, and nine tenths below 160, in a spectrum that reaches 399. Half is carried by free paths of over 6.0 nm, in modes that hold 0.84% of the heat capacity. Half is carried by phonons that are faster than 2.3 km/s, and half by those that live longer than 2.2 ps. These medians follow whichever modes still carry the heat, so more scattering can raise them.", "By frequency, in steps of 25 cm⁻¹ from zero, the shares of the heat are 19, 37, 21, 8, 3, 2, 1, 2, 1 and 1%, with 5% above 250. By branch, counted from the lowest at each wavevector, the first 6 carry 26, 26, 24, 5, 3 and 2%, and the other 27 together 15%.", "These are the 8 modes with the largest shares of the heat on this mesh of 910 wavevectors, each with its number of equivalent wavevectors, its frequency, speed and lifetime, and their joint share: branch 3 at q = (0, 0, 1/13), ×2, 32 cm⁻¹, 4.5 km/s, 7.6 ps, 2.5%; branch 3 at q = (1/7, 0, −1/13), ×2, 37 cm⁻¹, 4.8 km/s, 5.5 ps, 2.1%; branch 3 at q = (1/7, 1/5, −1/13), ×4, 39 cm⁻¹, 4.3 km/s, 4.0 ps, 2.0%; branch 3 at q = (1/7, 1/5, 0), ×4, 44 cm⁻¹, 4.4 km/s, 3.9 ps, 2.0%; branch 3 at q = (0, 1/5, 1/13), ×4, 38 cm⁻¹, 4.3 km/s, 4.1 ps, 1.9%; branch 3 at q = (1/7, 0, 0), ×2, 35 cm⁻¹, 4.3 km/s, 6.2 ps, 1.9%; branch 3 at q = (0, 1/5, 0), ×2, 23 cm⁻¹, 4.3 km/s, 8.4 ps, 1.8%; branch 1 at q = (1/7, 1/5, −1/13), ×4, 18 cm⁻¹, 2.6 km/s, 8.4 ps, 1.5%. The modes nearest Γ also stand for the longer waves that the mesh misses, so their shares, and those of the lowest frequencies, depend on the mesh.", "It would be 12% higher without four-phonon scattering, the same with one isotope of each element, and the same by relaxation times. Tunnelling between modes gives 37% of it, or 0.38 W/(m K), which is left out of the shares of the heat above. Our own correction for the longest sound waves, which phono3py's mesh samples poorly, gives 8% of the conductivity. In grains of 100 nm, whose walls scatter every phonon, it is 0.96 W/(m K), or 93% as much. That includes 0.38 W/(m K) of tunnelling, which was calculated again with the walls' scattering added to the modes' widths. Of the heat in those grains, tunnelling aside, half is carried below 47 cm⁻¹ and nine tenths below 177, and the lowest three branches carry 73%. With tunnelling, the conductivity within such a grain is 1.07 W/(m K) along a, 0.93 along b and 1.02 along c. Tunnelling isn't calculated again for the mean values without four-phonon scattering and with one isotope of each element, but is held at 0.38 W/(m K).", "By the fitted force constants, the lowest optical mode at Γ is 72 cm⁻¹, moving the atoms mostly along c, with 76% of its kinetic energy on Ba and 23% on F; and the lowest mode of the waves that double the cell, at the zone-boundary point q = (1, 0, 0) ≡ (0, 1, 0), is 45 cm⁻¹, moving the atoms mostly along c, with 68% of its kinetic energy on Ba and 32% on F (16% on F3 and 10% on F4). A mode can be low because its atoms are heavy, so these shares needn't show which atom is held most loosely.", "At 300 K its phonons are strongly damped. Heat then also shifts their frequencies, which is left out, and can change the value by a third or more.", "A separate calculation of its harmonic spectrum, by frozen waves, found no imaginary mode at its own wavevectors.", "The remaining notes are on the crystal's structure and ground state.", "The magnetic order is undecided, since the lowest states are too close to rank with confidence."]}, "run_times": {"this_property": ["Drawing of randomly displaced supercells: 2 s on 4 vCPUs (AMD EPYC).", "r²SCAN single point, 136 runs (spin-polarised): from 8 s (33 atoms, 12 k-points) to 62 s (55 atoms, 12 k-points) on 16 vCPUs, summing to 57 min.", "r²SCAN single point, 10 runs (spin-polarised): from 33 s (33 atoms, 24 k-points) to 2.8 min (33 atoms, 18 k-points) on 16 vCPUs, summing to 15 min.", "PBEsol single point, 2 runs (11 atoms, spin-polarised): 15 s (63 k-points) and 39 s (240 k-points) on 4 vCPUs (Intel Xeon).", "PBEsol relaxation (11 atoms, 135 k-points, spin-polarised, 8 steps): 13 s on 16 vCPUs (AMD EPYC).", "PBEsol single point with band energies, 3 runs (11 atoms, 240 k-points, spin-polarised): from 13 s (bands at 17 k-points) to 34 s (bands at 250 k-points) on 16 vCPUs (Intel Xeon), summing to 77 s.", "PBEsol DFPT permittivity and Born charges with their ground state (11 atoms, 240 k-points, further k-points of its own for the field's response, spin-polarised): 37 s on 16 vCPUs (AMD EPYC).", "phono3py and FourPhonon, phonon Boltzmann transport with three-phonon scattering and randomly sampled four-phonon processes, after a fit of force constants to given forces (11 atoms, 910 three-phonon q-points): 8.8 min on 16 vCPUs (AMD EPYC).", "Together these used 22 vCPU-hours."]}}